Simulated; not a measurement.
{"formula": "Na3Tm2BiTe6", "space_group": "C2/m", "property": "effective masses", "method": {"name": "r²SCAN+rVV10 without spin–orbit coupling or phonons, as the bare bands' conductivity masses, averaged over each edge's carriers at 300 K", "program": "Our DFT code and BoltzTraP2 26.3.1", "known_error": "Without spin–orbit coupling, masses in compounds of Tl, Pb, Bi, Po or At can be far off, and in our tests on two lead chalcogenides were about four times the measured ones or more."}, "notes": ["A carrier's mass is the harmonic mean over directions.", "The distance to the next band is the least at one k-point, among the states within 0.1 eV of the edge.", "Spin–orbit coupling on its heavy atoms can change the masses markedly.", "Real 4f levels, which are left out, can lie within the gap, and then take the place of a band edge.", "Coordinates of k are in the reciprocal axes of the conventional cell.", "The remaining notes are on the crystal's structure and ground state.", "Tm is calculated as trivalent, with its 4f electrons held in the core, so their moment and levels are left out. Its PAW file is pslibrary's, regenerated with an added f projector that was set by agreement with VASP.", "Tm's empty 4f level may really lie below the conduction band, and narrow the gap.", "Without spin–orbit coupling, the gap in r²SCAN+rVV10 of a compound of Pb, Bi or Po can be far wider than the real one, as it is in PbTe and Bi₂Te₃.", "With spin–orbit coupling a gap in r²SCAN+rVV10 is usually too narrow, so it needn't be nearer the real one than the gap without.", "The ground state's values with spin–orbit coupling are our DFT code's without it, plus the changes that VASP finds in r²SCAN, since our DFT code can't add it with our PAW files that hold 4f electrons in the core."], "caution": "The crystal's structure or ground state is in some doubt; see the notes after the results.", "values": {"electron_mass_mₑ": 0.84, "electron_masses_by_direction_mₑ": {"at 8° from [101]": 0.66, "along b": 0.96, "at 10° from [10−1]": 0.99}, "electron_density_of_states_mass_mₑ": 1.4, "effective_density_of_conduction_states_at_300_K_per_cm3": 4.1e+19, "conduction_bottom_at": "zone-boundary point k = (0, 1, 0)", "distance_to_the_next_conduction_band_eV": 0.04, "hole_mass_mₑ": 1.3, "hole_masses_by_direction_mₑ": {"at 8° from a": 0.86, "along b": 1.1, "at 8° from the normal to the ab plane": 3.0}, "hole_density_of_states_mass_mₑ": 2.2, "effective_density_of_valence_states_at_300_K_per_cm3": 8e+19, "valence_top_at": "near k = (0.08, 0, −0.15)", "distance_to_the_next_valence_band_eV": 0.0}, "structure": {"cell": {"a": 7.605, "b": 13.174, "c": 7.847, "beta": 108.85}, "sites": [["Na", "2a", 0, 0, 0], ["Na", "4g", 0, 0.3391, 0], ["Tm", "4h", 0, 0.1675, 0.5], ["Bi", "2d", 0, 0.5, 0.5], ["Te", "4i", 0.2366, 0, 0.7327], ["Te", "8j", 0.2487, 0.3298, 0.7347]], "relaxed_in": "r²SCAN+rVV10", "starting_structure": "a calculated one from the Alexandria database"}, "ground_state": {"method": "r²SCAN+rVV10", "program": "our DFT code", "energy_above_hull_meV_per_atom": 5, "magnetic_order_without_4f_moments": "none"}, "notes_on_the_results": {"notes": ["The remaining notes are on the crystal's structure and ground state.", "The ground state's band edges weren't searched for again with spin–orbit coupling, so its gap with that may be too wide."]}, "run_times": {"this_property": ["Our DFT code, r²SCAN+rVV10 single point with band energies, 5 runs (12 atoms, 3×3×3 k-mesh): from 10 s (bands at 53 k-points) to 35 s (bands at 320 k-points) on 16 vCPUs (Intel Xeon), summing to 1.9 min.", "Our DFT code, r²SCAN+rVV10 single point with band energies (12 atoms, 3×3×3 k-mesh, bands at 1 k-point): 16 s on 4 vCPUs (Intel Xeon).", "BoltzTraP2, band interpolation and Boltzmann transport (12 atoms, 7 bands, 563 irreducible k-points): 6 s on 4 vCPUs (AMD EPYC).", "Together these used 33 vCPU-minutes."]}}